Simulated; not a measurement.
{"formula": "NiCo3O8", "space_group": "R-3m", "property": "infrared spectrum", "method": {"name": "r²SCAN+U+rVV10 (U = 2.4 eV on Ni and 2.3 eV on Co), from the harmonic vibrations at Γ and the Born charges, with those charges from Berry phases, and with the electronic permittivity in HSE06", "program": "dft", "known_error": "In our tests of r²SCAN on 200 measured infrared and Raman lines of 41 crystals, half of the frequencies were within 1.6% and nine in ten within 7%, soft ones worst, but no intensity was compared with a measurement; none of those tests was on a magnet."}, "notes": ["In our tests HSE06's electronic permittivity was 5% below the measured one in MnO, and 7 to 25% below PBEsol+U's in four oxides.", "By symmetry, the optical modes are 3A1g + 4Eg, seen in Raman spectra alone; 5A2u + 7Eu, seen in infrared spectra alone; and 2A1u + A2g, seen in neither.", "Only a few kinds of bond are examined in naming a mode's motion, so it may also stretch others.", "The magnetic order has less symmetry than the atoms, and the modes are averaged over its domains, so any splitting that it causes is left out.", "The lines are at their harmonic, transverse frequencies. Stability away from Γ wasn't calculated. Intensities are areas, averaged over directions and for a mole of the formula as it's written. A relative one has the largest as 100, and is null where symmetry forbids the line. Brackets give the direction of the field that is absorbed. Only the main shares of the kinetic energy are given.", "The remaining notes are on the crystal's structure and ground state.", "In our tests on oxides, the gap in r²SCAN with a U missed measured ones by 0.5 eV on average, and was about as often too wide as too narrow.", "r²SCAN+U+rVV10 can choose the wrong magnetic order, or give one to a crystal that really has none."], "caution": "The crystal's structure or ground state is in some doubt; see the notes after the results.", "values": {"infrared_active_lines": 12, "strongest_line_cm-1": 606, "its_intensity_km_per_mol": 7731, "total_intensity_km_per_mol": 8407, "highest_polar_longitudinal_frequency_cm-1": 726, "lines": [{"frequency_cm-1": 214, "symmetry": "Eu (⊥ c)", "relative_intensity": 0, "raman_active": false, "kinetic_energy": "Co 81%, O 19%"}, {"frequency_cm-1": 235, "symmetry": "A2u (∥ c)", "relative_intensity": 0, "raman_active": false, "kinetic_energy": "Ni 50%, O 27%, Co 22%"}, {"frequency_cm-1": 315, "symmetry": "A1u", "relative_intensity": null, "raman_active": false, "kinetic_energy": "Co 82%, O 18%"}, {"frequency_cm-1": 316, "symmetry": "Eu (⊥ c)", "relative_intensity": 0, "raman_active": false, "kinetic_energy": "Co 54%, Ni 28%, O 18%"}, {"frequency_cm-1": 429, "symmetry": "A2g", "relative_intensity": null, "raman_active": false, "kinetic_energy": "O 100%", "motion": "stretches Co–O"}, {"frequency_cm-1": 435, "symmetry": "A2u (∥ c)", "relative_intensity": 0, "raman_active": false, "kinetic_energy": "Co 70%, O 23%"}, {"frequency_cm-1": 437, "symmetry": "Eu (⊥ c)", "relative_intensity": 0, "raman_active": false, "kinetic_energy": "Co 48%, Ni 28%, O 25%"}, {"frequency_cm-1": 440, "symmetry": "Eg", "relative_intensity": null, "raman_active": true, "kinetic_energy": "O 100%"}, {"frequency_cm-1": 443, "symmetry": "A1g", "relative_intensity": null, "raman_active": true, "kinetic_energy": "O 100%"}, {"frequency_cm-1": 485, "symmetry": "Eg", "relative_intensity": null, "raman_active": true, "kinetic_energy": "O 100%"}, {"frequency_cm-1": 539, "symmetry": "Eg", "relative_intensity": null, "raman_active": true, "kinetic_energy": "O 100%"}, {"frequency_cm-1": 551, "symmetry": "A1u", "relative_intensity": null, "raman_active": false, "kinetic_energy": "O 82%, Co 18%", "motion": "stretches Co–O"}, {"frequency_cm-1": 566, "symmetry": "Eu (⊥ c)", "relative_intensity": 4, "raman_active": false, "kinetic_energy": "O 83%, Co 16%", "motion": "stretches Co–O"}, {"frequency_cm-1": 578, "symmetry": "A2u (∥ c)", "relative_intensity": 0, "raman_active": false, "kinetic_energy": "O 84%, Co 15%", "motion": "stretches Co–O"}, {"frequency_cm-1": 579, "symmetry": "Eu (⊥ c)", "relative_intensity": 2, "raman_active": false, "kinetic_energy": "O 88%", "motion": "stretches Co–O"}, {"frequency_cm-1": 596, "symmetry": "A1g", "relative_intensity": null, "raman_active": true, "kinetic_energy": "O 100%"}, {"frequency_cm-1": 606, "symmetry": "Eu (⊥ c)", "relative_intensity": 100, "raman_active": false, "kinetic_energy": "O 66%, Co 27%", "motion": "stretches Co–O"}, {"frequency_cm-1": 615, "symmetry": "A2u (∥ c)", "relative_intensity": 1, "raman_active": false, "kinetic_energy": "O 67%, Co 27%", "motion": "stretches Co–O"}, {"frequency_cm-1": 619, "symmetry": "A1g", "relative_intensity": null, "raman_active": true, "kinetic_energy": "O 100%", "motion": "stretches Ni–O"}, {"frequency_cm-1": 619, "symmetry": "Eg", "relative_intensity": null, "raman_active": true, "kinetic_energy": "O 100%", "motion": "stretches Co–O"}, {"frequency_cm-1": 631, "symmetry": "Eu (⊥ c)", "relative_intensity": 0, "raman_active": false, "kinetic_energy": "O 68%, Co 19%"}, {"frequency_cm-1": 650, "symmetry": "A2u (∥ c)", "relative_intensity": 0, "raman_active": false, "kinetic_energy": "O 63%, Ni 20%, Co 17%", "motion": "stretches Ni–O"}]}, "structure": {"cell": {"a": 5.595, "c": 13.104}, "sites": [["Ni", "3a", 0, 0, 0], ["Co", "9e", 0.5, 0, 0], ["O", "6c", 0, 0, 0.2627], ["O", "18h", 0.1657, 0.8343, 0.0712]], "relaxed_in": "r²SCAN+U+rVV10 (U = 2.4 eV on Ni and 2.3 eV on Co)", "starting_structure": "a calculated one from the Materials Project"}, "ground_state": {"method": "r²SCAN+U+rVV10", "program": "dft", "energy_above_hull_meV_per_atom": 189, "magnetic_order": "antiferromagnetic"}, "notes_on_the_results": {"notes": ["The Born charges, as means over directions and each element's atoms, are 3.04 for Ni, 3.57 for Co and −1.72 for O. A line's dipole needn't follow from the mean Born charges, since their principal values run from 0.61 to 4.25 for Ni, from 1.10 to 4.91 for Co and from −2.38 to −0.46 for O.", "The remaining notes are on the crystal's structure and ground state.", "In its magnetic order, a distortion strains the crystal by up to 0.4%, which is averaged out in the structure that is given."]}, "run_times": {"this_property": ["r²SCAN+U+rVV10 finite-difference Γ-point phonons with their ground state (24 atoms, 64 k-points, spin-polarised): 33 min on 16 vCPUs (Intel Xeon).", "r²SCAN+U+rVV10 single point with Berry-phase polarisation, 22 runs (24 atoms, 6×6×6 k-mesh, spin-polarised): 43 s to 3.7 min each on 16 vCPUs, summing to 47 min.", "HSE06 single point (24 atoms, 24 k-points, spin-polarised): 8.1 min on 16 vCPUs (AMD EPYC).", "HSE06 DFPT permittivity and Born charges with their ground state (24 atoms, 24 k-points, further k-points of its own for the field's response, spin-polarised): 14 min on 32 vCPUs (Intel Xeon).", "Together these used 31 vCPU-hours."]}}